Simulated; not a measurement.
{"formula": "AgBiCr2O8", "space_group": "P-3m1", "property": "band gap", "method": {"name": "HSE06, without phonons or spin–orbit coupling, but for the values that name the coupling", "program": "dft", "known_error": "We have no test on chromates, and in our tests on 35 oxides of other early transition metals with wide gaps, HSE06 lay 1.0 eV above the measured edge of absorption on average."}, "notes": ["The chromate ion also absorbs light below this gap, by an excitation within the ion, so the gap is no edge of absorption.", "The change that spin–orbit coupling makes to the gap is from HSE06 made self-consistent with it."], "caution": "The crystal's structure or ground state is in some doubt; see the notes after the results.", "values": {"band_gap_eV": 2.98, "gap_type": "indirect", "valence_top_at": "Γ", "conduction_bottom_at": "L", "least_direct_gap_eV": 3.1, "least_direct_gap_at": "L", "band_gap_with_spin_orbit_eV": 2.74, "least_direct_gap_with_spin_orbit_eV": 2.87}, "structure": {"cell": {"a": 5.76, "c": 6.642}, "sites": [["Ag", "1a", 0, 0, 0], ["Bi", "1b", 0, 0, 0.5], ["Cr", "2d", "1/3", "2/3", 0.1905], ["O", "2d", "1/3", "2/3", 0.9528], ["O", "6i", 0.1745, 0.8255, 0.2702]], "relaxed_in": "r²SCAN", "starting_structure": "a calculated one from the Alexandria database"}, "ground_state": {"method": "r²SCAN", "program": "dft", "energy_above_hull_meV_per_atom": 53, "band_gap_eV": 1.86, "band_gap_with_spin_orbit_eV": 1.7, "magnetic_order": "none"}, "notes_on_the_results": {"notes": ["The remaining notes are on the crystal's structure and ground state.", "The crystal lies 53 meV per atom above another structure of this formula, a measured one (COD 2105338) in space group I-4."]}, "run_times": {"this_property": ["HSE06 single point with band energies, 2 runs (12 atoms): 10 s (18 k-points, bands at 1 k-point) and 22 s (4×4×4 k-mesh, bands at 2 k-points) on 16 vCPUs (AMD EPYC).", "HSE06+SOC single point with band energies (12 atoms, 18 k-points, bands at 1 k-point): 49 s on 16 vCPUs (AMD EPYC).", "Together these used 22 vCPU-minutes."]}}